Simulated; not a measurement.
{"formula": "WN2", "space_group": "P6_422", "property": "spin–orbit splittings at the band edges", "method": {"name": "r²SCAN with spin–orbit coupling", "program": "dft", "known_error": "In our tests on 11 semiconductors with no atom heavier than tellurium, r²SCAN's split-off energies were typically 5% under the measured ones (in Carrier and Wei, arXiv:cond-mat/0403409), while its gaps are usually too narrow, and its spin splittings have had only one test against measurement (Sakano et al., arXiv:1205.3005)."}, "notes": ["The bands, and so the gap, were made self-consistent with spin–orbit coupling, with no atom moved.", "Coordinates of k are in the reciprocal axes of the conventional cell.", "The remaining notes are on the crystal's structure and ground state.", "The gap in r²SCAN is typically 20 to 30% too narrow, by our tests."], "caution": "The crystal's structure or ground state is in some doubt; see the notes after the results.", "structure": {"cell": {"a": 5.807, "c": 6.391}, "sites": [["W", "3c", 0.5, 0, 0], ["N", "6j", 0.2112, 0.4224, 0.5]], "relaxed_in": "r²SCAN", "starting_structure": "a calculated one from the Materials Project"}, "values": {"r²SCAN_gap_without_the_coupling_eV": 1.13, "r²SCAN_gap_with_the_coupling_eV": 1.12, "valence_top_at": "near k = (0, 0, 0.46)", "conduction_bottom_at": "near k = (0.01, 0, 0)", "valence_spin_splitting_meV": 14, "conduction_spin_splitting_meV": 11, "conduction_spin_splitting_coefficient_α_eV_Å": 0.43}, "ground_state": {"method": "r²SCAN", "program": "dft", "energy_above_hull_meV_per_atom": 173, "magnetic_order": "none"}, "notes_on_the_results": {"notes": ["Without the coupling, neither edge is a threefold level that lies clear of the other bands, so no split-off energy is given.", "Spins at the valence edge: the band's two branches lie 14 meV apart. The edge lies 0.041 Å⁻¹ from A, where time reversal makes them meet, and 8.8 meV higher than the band there. At A another level lies only 7.9 meV away, so no one linear coefficient describes it. In the directions that were tried, a step of 0.004 Å⁻¹ parts the two levels nearest the gap as an α of up to 0.41 eV Å would, which doesn't count.", "Spins at the conduction edge: the band's two branches lie 11 meV apart. The edge lies 0.013 Å⁻¹ from Γ, where time reversal makes them meet, and 2.9 meV lower than the band there. Near Γ they part by 2αk, with a linear coefficient α of 0.43 eV Å across [0 0 1] and 0.05 along it. The spins point towards the point or away from it, in a radial pattern, one way where k lies along [0 0 1] and the other way where it lies across that. Their component along any one axis makes up at most 50% of their squared length, with each direction of k weighted by its splitting squared. Rashba's pattern makes up 0% of the spins' squared length, with the same weights.", "The remaining notes are on the crystal's structure and ground state.", "Another structure of this formula, one from the Materials Project in space group P6_3/mmc, lies 66 meV per atom below the crystal."]}, "run_times": {"this_property": ["r²SCAN+SOC single point with band energies (9 atoms, 4×4×4 k-mesh, with a search for the band edges over many further k-points): 17 s on 16 vCPUs (AMD EPYC)."]}}